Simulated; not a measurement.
{"formula": "Ni15CuGe4", "space_group": "P4/mmm", "property": "electric field gradients and quadrupole couplings", "method": {"name": "r²SCAN", "program": "our DFT code", "known_error": "In our tests on 74 crystals, none a known magnet or with a U, 83 quadrupole couplings lay typically 10% from the measured ones, but small ones can be far off, and in four salts with nearly degenerate d orbitals Fe's Mössbauer splittings were mostly 1.6 to 3 times too large."}, "notes": ["The gradients are for atoms at rest. Vzz is the tensor's principal value of largest size. A coupling is the size of eQVzz/h, for the isotope's tabulated quadrupole moment Q (Stone, IAEA, INDC(NDS)-0833, 2021). A site's number counts its element's sites in the structure's order.", "The gradients are those of the magnetic state, whose order, uneven filling of the orbitals or slight distortion can give a site a gradient or an asymmetry that the structure's symmetry forbids. Where it makes a site's atoms differ, the largest is given. An NQR line leaves out the hyperfine field of that order, which would split it.", "The remaining notes are on the crystal's structure and ground state.", "r²SCAN can give a metal moments that are too large, or that the real one lacks, and can choose the wrong order."], "caution": "Some of these results are doubtful; see the notes after them.", "values": {"sites": {"Ni1": {"Vzz_1e21_V_per_m2": 2.1, "asymmetry": 0.0, "isotope": "61Ni", "quadrupole_coupling_size_MHz": 8.23, "highest_NQR_line_MHz": 4.12}, "Ni2": {"Vzz_1e21_V_per_m2": -4.88, "asymmetry": 0.04, "isotope": "61Ni", "quadrupole_coupling_size_MHz": 19.1, "highest_NQR_line_MHz": 9.55}, "Ni3": {"Vzz_1e21_V_per_m2": -3.65, "asymmetry": 0.0, "isotope": "61Ni", "quadrupole_coupling_size_MHz": 14.3, "highest_NQR_line_MHz": 7.14}, "Ni4": {"Vzz_1e21_V_per_m2": -4.87, "asymmetry": 0.0, "isotope": "61Ni", "quadrupole_coupling_size_MHz": 19.1, "highest_NQR_line_MHz": 9.53}, "Ni5": {"Vzz_1e21_V_per_m2": -0.87, "asymmetry": 0.65, "isotope": "61Ni", "quadrupole_coupling_size_MHz": 3.39, "highest_NQR_line_MHz": 1.81}, "Ni6": {"Vzz_1e21_V_per_m2": -4.39, "asymmetry": 0.04, "isotope": "61Ni", "quadrupole_coupling_size_MHz": 17.2, "highest_NQR_line_MHz": 8.6}, "Cu": {"Vzz_1e21_V_per_m2": -0.17, "asymmetry": 0.0, "Vzz_axis": "along c", "isotope": "63Cu", "quadrupole_coupling_size_MHz": 0.909, "highest_NQR_line_MHz": 0.455}, "Ge1": {"Vzz_1e21_V_per_m2": -0.23, "asymmetry": 0.0, "isotope": "73Ge", "quadrupole_coupling_size_MHz": 1.08, "highest_NQR_line_MHz": 0.18}, "Ge2": {"Vzz_1e21_V_per_m2": 0.11, "asymmetry": 0.0, "isotope": "73Ge", "quadrupole_coupling_size_MHz": 0.499, "highest_NQR_line_MHz": 0.083}}}, "structure": {"cell": {"a": 3.531, "c": 17.61}, "sites": [["Ni", "1a", 0, 0, 0], ["Ni", "2e", 0, 0.5, 0.5], ["Ni", "2g", 0, 0, 0.2001], ["Ni", "2g", 0, 0, 0.3998], ["Ni", "4i", 0, 0.5, 0.0987], ["Ni", "4i", 0, 0.5, 0.299], ["Cu", "1c", 0.5, 0.5, 0], ["Ge", "2h", 0.5, 0.5, 0.1967], ["Ge", "2h", 0.5, 0.5, 0.3993]], "relaxed_in": "r²SCAN", "starting_structure": "a calculated one from the Alexandria database"}, "ground_state": {"method": "r²SCAN", "program": "our DFT code", "energy_above_hull_meV_per_atom": 22, "magnetic_order": "ferromagnetic", "kind_of_order_is_decided_in_this_method": false}, "notes_on_the_results": {"notes": ["By Löwdin's projections, Cu's d orbitals hold 9.73 electrons, and dxy + dx²−y² − (dxz + dyz)/2 − dz² is −0.02, with z along the axis of Vzz. These counts move charge from anions to cations, so they compare only between sites with like neighbours, and to about 0.03 electron. A positive imbalance makes Vzz more positive, but uneven p orbitals, which aren't counted, often outweigh it.", "The gradient at Ni1, Ni2, Ni3, Ni4, Ni5 and Ni6 is less sure than the known error says. In our repeats of gradients over 0.3 × 10²¹ V/m² that passed our other checks, our DFT code's and VASP's sizes differed by over a quarter at 17 of 48 sites of Ni and 12 of 44 of Ir, against 4% of all others.", "At Ni1, Ni2, Ni3, Ni4, Ni5, Ni6, Ge1 and Ge2, a coarser mesh of k-points may change the gradient by up to a quarter, or by 0.04 × 10²¹ V/m² where it is small.", "The remaining notes are on the crystal's structure and ground state.", "The magnetic order is undecided, since the lowest states are too close to rank with confidence."]}, "run_times": {"this_property": ["Our DFT code, r²SCAN single point with electric field gradients, 2 runs (20 atoms, spin-polarised): 97 s (900 k-points) and 2.6 min (392 k-points) on 16 vCPUs.", "Our DFT code, r²SCAN single point (20 atoms, 968 k-points, spin-polarised): 7.3 min on 16 vCPUs (Intel Xeon).", "Together these used 3.1 vCPU-hours."]}}